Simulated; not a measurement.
{"formula": "V2MoB2", "space_group": "P4/mbm", "property": "orbital make-up of the electronic states", "method": {"name": "r²SCAN, with Löwdin's projections of the states", "program": "our DFT code", "known_error": "In our tests on 61 crystals, our DFT code and VASP agreed within 0.05 eV on a centre and 1 point on a share nine times in ten, but another choice of orbitals often changes a share by 10 to 60% of itself, and typically moves a centre by 0.1 eV, or by 0.3 for an early metal's d and 0.7 for a metal's p."}, "notes": ["Our DFT code projects the states on free atoms' orbitals, made orthogonal by Löwdin's method, and our own script averages over energy, so counts and shares are approximate.", "A shell's centre is the mean energy of the middle 80% of its filled states, over all its element's atoms, and its marks are the means around their 10% and 90% points. Its count includes its share of the bonds, so a formally empty shell has one too.", "Energies are from the Fermi level, and states are counted down to −17 eV. A shell may have gaps between its marks, so its centre is a mean and needn't be a level. Weight in a distant band can pull a mark far out, and the centre too.", "Densities of states are of both spins, and are converged to about 5%, except beside narrow peaks and in dips. Those at the Fermi level are averaged over about 0.1 eV, so beside a steep edge they take in its tail.", "The rest of the states lies in shells that aren't named, such as most elements' outer s, or in no orbital, as between the atoms. Most metals' empty p shells aren't projected on, so their neighbours' counts and shares take in part of that weight."], "structure": {"cell": {"a": 5.834, "c": 3.042}, "sites": [["V", "4g", 0.1764, 0.6764, 0], ["Mo", "2b", 0, 0, 0.5], ["B", "4h", 0.3904, 0.8904, 0.5]], "relaxed_in": "r²SCAN", "starting_structure": "a calculated one from the Alexandria database"}, "values": {"filled_shells": {"V 3d": {"electrons_per_atom": 3.8, "centre_eV": -2.6, "lower_mark_eV": -5.6, "upper_mark_eV": -0.8}, "Mo 4d": {"electrons_per_atom": 5.2, "centre_eV": -3.05, "lower_mark_eV": -6.0, "upper_mark_eV": -1.2}, "B 2p": {"electrons_per_atom": 2.6, "centre_eV": -4.05, "lower_mark_eV": -7.4, "upper_mark_eV": -1.8}}, "states_at_the_fermi_level_per_eV_per_atom": 0.36, "mean_states_per_eV_per_atom_in_ranges_from_the_fermi_level": {"−1.5 to 0 eV": 0.38, "−0.3 to 0 eV": 0.35, "0 to 0.3 eV": 0.41, "0 to 1.5 eV": 0.65}, "shares_at_the_fermi_level_percent": {"V 3d": 65, "Mo 4d": 23, "B 2p": 8, "the rest": 5}, "states_at_the_fermi_level_per_eV_per_atom_of_its_element": {"V 3d": 0.58, "Mo 4d": 0.41, "B 2p": 0.071}}, "ground_state": {"method": "r²SCAN", "program": "our DFT code", "energy_above_hull_meV_per_atom": 58, "magnetic_order": "none"}, "notes_on_the_results": {"notes": ["Within 1.5 eV of the Fermi level the density of states, per eV and atom and averaged over about 0.1 eV, is highest (1.00) at +1.30 eV. Within 1.5 eV of the Fermi level it is lowest (0.24) at −0.60 eV."]}, "run_times": {"this_property": ["Our DFT code, r²SCAN single point with density of states (10 atoms, 432 k-points, 2,662-point k-mesh for the density of states): 11 s on 16 vCPUs (AMD EPYC)."]}}